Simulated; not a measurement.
{"formula": "Cs2RbAu3Bi2", "space_group": "R-3m", "property": "refractive index and optical absorption", "method": {"name": "r²SCAN+rVV10 by independent particles, moved to HSE06's gap, without excitons, local fields, phonons or spin–orbit coupling", "program": "dft", "known_error": "In our tests on 54 crystals with direct gaps over 1.2 eV, it missed the refractive index measured below the gap by 3% on average, while Abbe numbers were about a quarter too high, and absorption near the edge was often only half the measured."}, "notes": ["If p, d or f levels of Au and Bi form a band edge, spin–orbit coupling mixes them, which can brighten a weak or forbidden transition, though not one that parity forbids.", "The onsets share the error of HSE06's gap. In our tests on 56 compounds of Tl, Pb or Bi, HSE06 without spin–orbit coupling missed the measured gap by 0.5 eV on average, and was usually too wide.", "Coordinates of k are in the reciprocal axes of the conventional cell.", "The remaining notes are on the crystal's structure and ground state.", "Without spin–orbit coupling, the gap in r²SCAN+rVV10 of a compound of Pb, Bi or Po can be far wider than the real one, as it is in PbTe and Bi₂Te₃.", "With spin–orbit coupling a gap in r²SCAN+rVV10 is usually too narrow, so it needn't be nearer the real one than the gap without."], "caution": "Some of these results are doubtful; see the notes after them.", "values": {"refractive_index_at_long_wavelengths": 3.04, "electronic_permittivity": 9.24, "refractive_index_at_589_nm": 4.37, "refractive_index_at_589_nm_by_polarisation": {"across c": 4.33, "along c": 4.48}, "birefringence_at_long_wavelengths": 0.167, "birefringence_at_589_nm": 0.153, "abbe_number": null, "onset_of_direct_absorption_at_1_per_μm_eV": 1.89, "onset_above_band_gap_eV": 0.37, "onset_of_direct_absorption_at_10_per_μm_eV": 1.96, "direct_absorption_at_589_nm_per_μm": 21, "efficiency_of_an_ideal_solar_cell_0.5_μm_thick_by_direct_absorption_percent": 19.4}, "structure": {"cell": {"a": 6.666, "c": 22.511}, "sites": [["Cs", "6c", 0, 0, 0.4196], ["Rb", "3a", 0, 0, 0], ["Au", "9d", 0.5, 0, 0.5], ["Bi", "6c", 0, 0, 0.2537]], "relaxed_in": "r²SCAN+rVV10", "starting_structure": "a calculated one from the Open Quantum Materials Database"}, "ground_state": {"method": "r²SCAN+rVV10", "program": "dft", "energy_above_hull_meV_per_atom": 31, "magnetic_order": "none"}, "notes_on_the_results": {"notes": ["Every transition is moved up by 0.24 eV, which makes the least direct gap 1.85 eV, as in HSE06. The band gap in HSE06 is 1.52 eV, and without phonons nothing is absorbed between the two.", "The transition across r²SCAN+rVV10's least direct gap, at the zone-boundary point k = (0, 0.5, 1), is weak: its Kane energy 2|p|²/m is 0.77 eV, as a mean over polarisations (0.99 across c and 0.32 along c). The first transition at that point whose mean Kane energy is 1 eV or more lies 0.32 eV higher.", "The polarisations' onsets lie close together: their spread, from where one reaches 1 per μm to where all do, is 0.01 eV.", "Up to 9 eV, the mean ε₂, smoothed by 0.1 eV, has a peak of 16 at 3.3 eV.", "Light of 589 nm lies above the direct gap, so the index there is the real part of a complex one, which we haven't tested and which can change fast with the wavelength. The mean index doesn't rise from 656 nm to 486, where it is 4.27 and 3.45, so it has no Abbe number.", "Sunlight (AM1.5G) offers 28.3 mA/cm² above the band gap of 1.52 eV, of which a film 500 nm thick on a mirror, with no reflection at its front, absorbs 17.4 by direct transitions. With only the radiative loss of a perfect absorber with that gap, a film's efficiency would be 19.4%. With so indirect a gap a real film also absorbs with a phonon's help, as silicon does, and could be far more efficient.", "Spin–orbit coupling, which is left out, narrows the least direct gap by 0.05 eV, and may move the onsets by as much."]}, "run_times": {"this_property": ["HSE06 single point with band energies (8 atoms, 4×4×4 k-mesh, bands at 1 k-point): 28 s on 16 vCPUs (Intel Xeon).", "r²SCAN+rVV10 single point with independent-particle optics (8 atoms, 108 k-points, 107 bands, k·p interpolation between the k-points): 72 s on 4 vCPUs (Intel Xeon).", "r²SCAN+rVV10 single point with independent-particle optics (8 atoms, 108 k-points, 1 k-point for the optics, 17 empty bands): 39 s on 4 vCPUs (Intel Xeon).", "Together these used 15 vCPU-minutes."]}}